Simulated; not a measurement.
{"formula": "Pd6Cu3Sn", "space_group": "P2_1/m", "property": "relaxed structure and formation energy", "method": {"name": "r²SCAN", "program": "dft", "known_error": "On alloys and other crystals with few anions or none in our tests, it missed measured formation enthalpies by 0.05 eV per atom and volumes by 1.5% on average. Its competing phases and elements may have used any of our builds. Put on one zero, their energies agreed within 0.13 meV per atom in nine of ten, but about one magnetic run in fifty ended in another state."}, "notes": ["A learned potential took the relaxation's first steps, and DFT finished it. No distortion of lower symmetry was looked for, except any that an order of spins or orbitals brings, so the crystal may be unstable against one.", "The values with spin–orbit coupling rest on a further run, with no atom moved. All the others leave it out.", "The hull is built from a list of measured and predicted phases of these elements, in the same method. Most of those were relaxed by a learned potential and then loosely by DFT, which in a few left the potential's cell as it was.", "In our tests the cohesive energies of 22 transition metals missed by 0.4 eV per atom on average, and a compound carries its elements' errors in proportion.", "The states at the Fermi level are averaged over about 0.1 eV.", "A label such as Pd1 counts that element's sites, in the structure's order.", "The formation energy is relative to fcc Pd (ferromagnetic in r²SCAN, unlike the real metal; the moments lower that metal by about 10 meV per Pd atom), fcc Cu and grey Sn.", "Our list of phases has no other structure of this formula, so none was compared.", "r²SCAN puts grey tin, the reference for Sn, about 0.1 eV per atom too far below white tin, the metal (against the real difference in Mehl et al., arXiv:2010.07168). So a metal's formation energy can be about 0.1 eV too high for each Sn atom, as our fit to measured intermetallics also finds, with a wide scatter. That changes its energy above the hull only where elemental Sn is a competing phase."], "values": {"formation_energy_eV_per_atom": -0.234, "energy_above_hull_meV_per_atom": 40, "cohesive_energy_eV_per_atom": 4.19, "band_gap_eV": 0.0, "states_at_fermi_level_per_eV_per_atom": 0.34, "unenhanced_sommerfeld_coefficient_mJ_per_K2_per_mol_of_atoms": 0.79, "density_g_per_cm3": 10.9, "volume_Å3_per_atom": 14.44, "magnetic_order": "none", "formation_energy_with_spin_orbit_eV_per_atom": -0.231, "band_gap_with_spin_orbit_eV": 0.0, "states_at_fermi_level_with_spin_orbit_per_eV_per_atom": 0.34, "dimensions_of_bonding": 3, "is_polar": false, "nearest_neighbours_Å": {"Pd–Cu": 2.51, "Pd–Pd": 2.63, "Pd–Sn": 2.63}, "neighbours": {"Pd1": "7 Cu at 2.57 to 2.69 Å and 5 Pd (1 at 2.69, 2 at 2.89 and 2 at 2.92 Å)", "Pd2": "4 Cu (2 at 2.62, 1 at 2.64 and 1 at 2.68 Å), 3 Sn (2 at 2.74 and 1 at 2.84 Å) and 6 Pd at 2.79 to 3.08 Å", "Pd3": "8 Pd at 2.63 to 2.80 Å, 2 Sn at 2.77 Å and 2 Cu at 2.87 Å", "Pd4": "4 Cu (1 at 2.55, 2 at 2.65 and 1 at 2.68 Å), 1 Sn at 2.63 Å and 7 Pd at 2.63 to 2.96 Å", "Pd5": "4 Cu (3 at 2.62 and 1 at 2.71 Å), 3 Sn (2 at 2.78 and 1 at 2.93 Å) and 5 Pd (1 at 2.80, 2 at 2.85 and 2 at 2.96 Å)", "Pd6": "5 Cu at 2.51 to 2.66 Å, 1 Sn at 2.66 Å and 7 Pd at 2.75 to 3.08 Å", "Cu1 and Cu3": "8 Pd at 2.51 to 2.68 Å and 2 Cu at 2.91 to 2.92 Å", "Cu2": "10 Pd at 2.60 to 2.87 Å and 2 Cu at 2.91 Å", "Sn": "10 Pd at 2.63 to 2.93 Å and 2 Sn at 3.30 Å"}, "shortest_distances_of_other_pairs_Å": {"Cu–Sn": 3.35}, "lowest_mixture_of_other_formulas": [{"formula": "PdCu", "space_group": "Pm-3m", "share_of_atoms": 0.6, "formation_energy_eV_per_atom": -0.124, "structure_is_from": "the Materials Project"}, {"formula": "Pd3Sn", "space_group": "Pm-3m", "share_of_atoms": 0.4, "formation_energy_eV_per_atom": -0.5, "structure_is_from": "the Materials Project"}], "energy_above_that_mixture_meV_per_atom": 40}, "structure": {"cell": {"a": 7.867, "b": 4.146, "c": 8.981, "beta": 99.62}, "sites": [["Pd", "2e", 0.0356, 0.25, 0.3975], ["Pd", "2e", 0.243, 0.25, 0.9809], ["Pd", "2e", 0.3381, 0.25, 0.2949], ["Pd", "2e", 0.4391, 0.25, 0.5893], ["Pd", "2e", 0.6644, 0.25, 0.2087], ["Pd", "2e", 0.8807, 0.25, 0.8078], ["Cu", "2e", 0.1507, 0.25, 0.6842], ["Cu", "2e", 0.7547, 0.25, 0.5134], ["Cu", "2e", 0.9534, 0.25, 0.1004], ["Sn", "2e", 0.566, 0.25, 0.8789]], "relaxed_in": "r²SCAN", "before_relaxation": {"source": "a calculated one from the Alexandria database", "space_group": "P2_1/m", "cell": {"a": 8.014, "b": 4.174, "c": 9.066, "beta": 98.98}, "sites": [["Pd", "2e", 0.0356, 0.25, 0.3975], ["Pd", "2e", 0.2433, 0.25, 0.9821], ["Pd", "2e", 0.3376, 0.25, 0.2961], ["Pd", "2e", 0.4407, 0.25, 0.59], ["Pd", "2e", 0.6623, 0.25, 0.2078], ["Pd", "2e", 0.8803, 0.25, 0.8074], ["Cu", "2e", 0.152, 0.25, 0.6849], ["Cu", "2e", 0.7541, 0.25, 0.5129], ["Cu", "2e", 0.9527, 0.25, 0.1001], ["Sn", "2e", 0.5666, 0.25, 0.879]]}}, "notes_on_the_results": {"notes": ["The relaxed crystal is itself among the listed phases, one from Alexandria.", "No lower state came from starting with parallel or opposed spins."]}, "run_times": {"relaxation_and_ground_state": ["The learned potential PET-MAD, first guess at the structure, which DFT may not use (20 atoms): 18 s on 4 vCPUs (AMD EPYC).", "r²SCAN single point, 11 runs: from 22 s (20 atoms, 36 k-points, spin-polarised) to 3.4 min (20 atoms, 120 k-points, spin-polarised, light settings) on 4 vCPUs, summing to 13 min.", "r²SCAN single point (20 atoms, 120 k-points, spin-polarised, light settings): 18 s on 16 vCPUs (AMD EPYC).", "r²SCAN single point (40 atoms, 60 k-points, spin-polarised, light settings): 4 s on one H100 GPU.", "r²SCAN relaxation, 2 runs (20 atoms): 32 s (140 k-points, 6 steps) and 65 s (320 k-points, 5 steps) on 16 vCPUs (AMD EPYC).", "r²SCAN relaxation (20 atoms, 140 k-points, 2 steps): 57 s on 4 vCPUs (Intel Xeon 6975P-C).", "r²SCAN single point with band energies (20 atoms, 150 k-points, bands at 222 k-points): 29 s on 16 vCPUs (AMD EPYC).", "r²SCAN single point with density of states (20 atoms, 72 k-points, 576-point k-mesh for the density of states): 60 s on 4 vCPUs (AMD EPYC 9R45).", "r²SCAN+SOC single point with density of states (20 atoms, 72 k-points, 576-point k-mesh for the density of states): 3.5 min on 16 vCPUs (Intel Xeon).", "Together these used 2.6 vCPU-hours and 4 s of an H100."]}}